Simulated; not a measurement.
{"formula": "BaSrCdAsP", "space_group": "Cmc2_1", "property": "effective masses", "method": {"name": "r²SCAN+rVV10 without spin–orbit coupling or phonons, as the bare bands' conductivity masses, averaged over each edge's carriers at 300 K", "program": "The DFT code and BoltzTraP2 26.3.1", "known_error": "In our tests against HSE06 with spin–orbit coupling, r²SCAN's mean masses were 8% off for the electrons of 12 semiconductors and 13% off for the holes of nine, which were mostly too light."}, "notes": ["A carrier's mass is the harmonic mean over directions.", "The distance to the next band is the least at one k-point, among the states within 0.1 eV of the edge."], "caution": "The crystal's structure or ground state is in some doubt; see the notes after the results.", "structure": {"cell": {"a": 4.463, "b": 17.225, "c": 7.605}, "sites": [["Ba", "4a", 0, 0.2066, 0], ["Sr", "4a", 0, 0.0335, 0.3388], ["Cd", "4a", 0, 0.4059, 0.1795], ["As", "4a", 0, 0.4394, 0.5451], ["P", "4a", 0, 0.1667, 0.5907]], "relaxed_in": "r²SCAN+rVV10", "starting_structure": "a calculated one from the Open Quantum Materials Database"}, "values": {"electron_mass_mₑ": 0.22, "electron_masses_by_direction_mₑ": {"along c": 0.18, "along b": 0.23, "along a": 0.26}, "electron_density_of_states_mass_mₑ": 0.21, "effective_density_of_conduction_states_at_300_K_per_cm3": 2.4e+18, "conduction_bottom_at": "Γ", "distance_to_the_next_conduction_band_eV": 0.42, "hole_mass_mₑ": 0.46, "hole_masses_by_direction_mₑ": {"along a": 0.23, "along b": 0.7, "along c": 1.4}, "hole_density_of_states_mass_mₑ": 0.55, "effective_density_of_valence_states_at_300_K_per_cm3": 1e+19, "valence_top_at": "Γ", "distance_to_the_next_valence_band_eV": 0.1}, "ground_state": {"method": "r²SCAN+rVV10", "program": "dft", "energy_above_hull_meV_per_atom": 0, "magnetic_order": "none"}, "notes_on_the_results": {"notes": ["The remaining notes are on the crystal's structure and ground state.", "At its size, the gap in r²SCAN+rVV10 is typically 20 to 40% too narrow, by our tests, and can be under half the real one."]}, "run_times": {"this_property": ["r²SCAN+rVV10 single point with band energies (10 atoms, 45 k-points, bands at 42 k-points): 45 s on 4 vCPUs (Intel Xeon).", "r²SCAN+rVV10 single point with band energies, 5 runs (10 atoms, 45 k-points): from 7 s (bands at 79 k-points) to 41 s (bands at 101 k-points) on 16 vCPUs, summing to 1.9 min.", "BoltzTraP2, band interpolation and Boltzmann transport (10 atoms, 6 bands, 405 irreducible k-points): 14 s on 4 vCPUs (Intel Xeon).", "Together these used 35 vCPU-minutes."]}}